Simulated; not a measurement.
{"material": "amorphous Si₂₃As₁₁Se₅₈Te₈", "nominal_atomic_percent": {"As": 11.0, "Se": 58.0, "Si": 23.0, "Te": 8.0}, "how_its_cells_were_made": "A learned potential (a NEP) cooled 6 melts of about 100 atoms (starting temperature 1200 K) at 0.7 K/ps, under 0.3 GPa, and another, PET-MAD, annealed them. VASP, in r²SCAN+rVV10 without spin, then relaxed each glass's atoms and volume at 0 K. The melts were cooled under a load, which was chosen to bring six trial glasses near their measured densities. So fast a quench leaves more disorder than a real glass has, and the composition may really crystallise or unmix.", "cell": "Number 1 of 6. One cell's values scatter about the glass's.", "atoms_in_the_cell": {"As": 10, "Se": 57, "Si": 23, "Te": 8}, "structure": {"method": "A learned potential's quench, last relaxed in r²SCAN+rVV10 by our DFT code.", "cubic_cell_side_angstrom": 14.638, "positions_angstrom": {"As": [[5.63, 2.95, 4.74], [1.6, 9.19, 13.79], [12.84, 4.21, 3.5], [9.32, 7.67, 0.24], [2.78, 13.44, 7.63], [8.23, 0.4, 3.22], [8.01, 8.81, 5.45], [14.42, 12.9, 6.32], [12.07, 0.83, 7.56], [11.91, 5.5, 11.68]], "Se": [[9.84, 2.19, 2.81], [10.65, 8.77, 10.58], [14.09, 10.46, 10.23], [4.2, 8.82, 3.26], [9.77, 5.65, 1.53], [12.33, 6.75, 13.72], [4.26, 7.07, 14.22], [4.99, 11.06, 0.42], [3.56, 5.5, 2.59], [3.62, 0.67, 8.94], [6.9, 0.76, 1.23], [6.6, 9.63, 10.91], [2.05, 12.04, 2.34], [4.36, 6.86, 9.97], [11.55, 11.21, 1.18], [7.32, 8.15, 1.61], [2.59, 0.76, 14.53], [9.04, 13.14, 6.96], [8.96, 12.38, 10.61], [14.51, 1.68, 12.49], [10.08, 14.15, 0.05], [6.94, 0.98, 5.15], [1.41, 12.82, 12.44], [10.0, 9.88, 4.56], [13.9, 14.04, 0.87], [3.98, 2.14, 3.13], [12.5, 11.65, 7.13], [11.97, 7.89, 7.31], [0.49, 4.89, 3.4], [14.04, 10.12, 14.04], [3.38, 6.03, 6.2], [10.44, 2.15, 6.36], [1.4, 11.09, 5.9], [5.46, 13.32, 11.59], [4.91, 11.99, 4.36], [10.94, 0.5, 9.63], [1.12, 8.0, 1.17], [8.0, 11.84, 2.43], [8.4, 10.78, 13.75], [12.71, 3.46, 1.18], [1.42, 4.38, 14.56], [10.88, 3.66, 12.89], [7.35, 1.02, 9.24], [5.18, 3.46, 14.34], [4.52, 9.3, 7.48], [3.05, 10.43, 10.67], [9.21, 5.88, 9.14], [1.06, 7.53, 12.06], [0.57, 13.64, 8.48], [12.27, 12.76, 12.28], [8.38, 9.32, 7.79], [13.43, 1.96, 4.16], [1.08, 7.94, 8.37], [11.38, 13.7, 4.26], [6.9, 4.1, 3.04], [5.96, 12.34, 8.28], [2.49, 14.55, 5.43]], "Si": [[3.3, 7.52, 1.62], [5.73, 2.63, 1.77], [3.3, 7.42, 8.01], [1.84, 2.54, 13.27], [12.09, 13.04, 14.55], [11.06, 7.98, 5.21], [5.57, 14.25, 9.49], [0.63, 14.54, 13.72], [11.25, 1.36, 4.38], [11.38, 4.93, 0.1], [6.74, 11.85, 10.39], [3.59, 4.99, 0.36], [10.02, 7.95, 8.53], [14.18, 11.51, 12.26], [11.24, 13.45, 6.53], [9.48, 12.05, 0.72], [9.91, 6.68, 11.18], [2.66, 12.47, 4.52], [7.11, 10.31, 0.94], [9.0, 14.06, 9.06], [4.06, 10.96, 2.5], [4.69, 9.11, 9.76], [1.24, 9.04, 10.37]], "Te": [[0.77, 3.21, 8.0], [9.06, 6.42, 5.19], [3.32, 3.38, 11.41], [8.02, 6.6, 12.83], [1.1, 4.58, 10.37], [12.88, 8.12, 3.5], [3.31, 3.64, 7.19], [0.29, 6.94, 4.88]]}}, "density": {"method": "The volume that VASP's r²SCAN+rVV10 gave after the learned potential's quench.", "known_error": "It was about 4% under the measured density in 32 chalcogenide glasses and films.", "g_per_cm3": 3.66}, "thermal_conductivity": {"method": "Calculated by the harmonic theory of Allen and Feldman, in r²SCAN+rVV10 without spin, by our plane-wave PAW DFT code. That relaxed the cell's atoms again at its volume, to 0.003 eV/Å, and found its force constants by perturbation theory, at 300 eV and Γ. They were interpolated to 4×4×4 wavevectors, with the long-ranged forces of the Born charges. A mode's diffusivity sums its couplings to the others by the heat flux, and we gave that sum's delta function a Gaussian's standard deviation of 0.46 meV, which is four spacings of the lower half of the modes. The modes have Bose–Einstein statistics, and the structure is frozen at every temperature. Anharmonicity, the long free paths of sound waves, any electrons' heat and a film's interfaces are left out.", "known_error": "It usually reads low, and it failed its check on changes. For about 35 chalcogenide glasses and films at room temperature, it gave a median of about 0.75 of the measured value, and 0.6 to 1.15 for eight in ten. Most bulk selenides read about 0.7, as did Ge₂Sb₂Te₅, the best-measured film, while one laboratory's films and two Te-rich glasses mostly read high. It followed the changes among bulk Ge–Ga–Se glasses, but among like tellurides it did worse than assuming none. Other temperatures are unchecked, and many such glasses soften or crystallise below 600 K.", "at_300_k_w_per_m_k": 0.132, "along_x_y_and_z_at_300_k_w_per_m_k": [0.151, 0.134, 0.11], "by_temperature_w_per_m_k": {"100 K": 0.11, "150 K": 0.12, "200 K": 0.126, "250 K": 0.129, "300 K": 0.132, "400 K": 0.134, "500 K": 0.136, "600 K": 0.136}}, "dielectric_response": {"method": "Perturbation theory in r²SCAN+rVV10 by our DFT code, on one shifted k-point, with the ions' part from the harmonic modes at Γ. One soft mode can dominate that part in a cell.", "known_error": "These weren't checked against measurements, and defect levels in a quenched cell's gap can inflate them. In 99 chalcogenide cells the electronic constant was a median 6% above that of a method in VASP, and the static one 9%.", "electronic_dielectric_constant": 5.2, "static_dielectric_constant": 6.49, "mean_born_charges_e": {"As": 1.33, "Se": -1.1, "Si": 2.19, "Te": -0.13}}, "run_times": ["r²SCAN+rVV10 relaxation, perturbation theory with a field and Allen–Feldman sums in our DFT code (98 atoms): 920 s on 16 vCPUs (AMD EPYC)."]}